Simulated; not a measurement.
{"step": "Ti(cyclo[CCHCHCHCH])Cl3* → TiCl3* + cyclo[CCHCHCHCH]*", "face": "C54-TiSi₂(111)", "about": "Part of a network of reactions for the thermal atomic layer deposition of TiSi2 on itself. The slab was cut from the crystal at rev-vdW-DF2's lattice (a = 4.805, b = 8.267, c = 8.541 Å), and is 6.9 Å thick, with its lowest 42% of atoms held and Si outermost. In rev-vdW-DF2 it had the lowest surface energy of 26 endings of 9 low-index faces that aren't polar, each in its smallest cell, at chemical potentials midway between those of the film's equilibria with its two neighbouring solids. In rev-vdW-DF2's tests of this slab with Cl, CO and an adatom, a finer k-mesh than the energies' moved an energy of adsorption by up to 0.01 eV (1.1%), a wider cell (where the site was the same) by 0.006 eV (0.5%), and more held layers by 0.04 eV (3.5%), where the percentages are of those energies' mean size. The film is taken to be this form of the crystal, though it may grow in another, or be amorphous.", "method": "Plane-wave PAW DFT in our DFT code. rev-vdW-DF2 made the structures and vibrations, from starts that learned potentials proposed, and r²SCAN+rVV10, optB88-vdW and RPBE are single points on those structures. optB88-vdW is close kin to rev-vdW-DF2, so their agreement shows little, and RPBE has no dispersion, so it binds large fragments too weakly. A star marks what is adsorbed. Each fragment is alone in its cell on a clean face, where a film that grows is crowded and rough. Energies are electronic, with no zero-point energy unless they say so. The slab is Ti24Si48, with its lowest 30 atoms held, in a cell of 1.36 nm² by 25 Å, with a dipole correction. Its k-mesh is 2×2 shifted for structures and 3×3 for energies, which are extrapolated from a Gaussian smearing of 0.2 eV. Each energy had a search for lower electronic states. rev-vdW-DF2's also tested for a magnet, and the other methods have spin only where it found one. Wavenumbers are with the slab held still, so by the reduced mass the stretch of a bond to one of its atoms is too low, by up to about half where that atom is much the lighter. Reactants and products are each at their lowest found, and apart, from runs that aren't among those timed here. Atoms count as bonded within 1.22 times the sum of their covalent radii plus 0.1 Å, and hollows of different stacking aren't told apart.", "search": "The learned potential PET-MAD began 32 scans, and refined the lowest, which it also tried at 24 other places. Another learned potential climbed from 32 copies of the lowest tops. DFT tried 2 of the lowest paths, and a lower one may exist. Moves between sites and conformers are taken to be faster than the step. One calculator jumped between all these structures, which is the likely cause of any warning on its trajectory's energy.", "known_errors": ["Against 15 barriers of small molecules on Ru, Rh, Ir and NiAl, derived from measurements (three are those of functionals that match molecular beams, one of them RPBE), the mean absolute error was 0.41 eV (46% of the mean size) in rev-vdW-DF2, 0.50 (55%) in r²SCAN+rVV10, 0.35 (39%) in optB88-vdW and 0.16 (18%) in RPBE. On average rev-vdW-DF2 put the 7 from the gas 0.56 eV (77%) too low, the 5 splittings on the surface 0.29 eV (31%) too low and the 3 recombinations 0.28 eV (22%) too high. In rev-vdW-DF2, 29 differences between them of over 0.2 eV (0.87 on average) were 58% off, and 86% had the right sign. So rev-vdW-DF2 missed our pass mark (0.2 eV and 25%, with differences under 50% off and 85% right in sign). RPBE met it. Trends between faces are barely tested. No measured case had a halogen, a precursor or a large ligand, or was on Mo or a silicide.", "In all 26 whole reactions that were checked against tabulated enthalpies (of metal halides, carbonyls and RuO₄), all four methods put the way from the gaseous precursor to the film too far uphill, by a mean 1.6 to 1.9 eV a molecule (47% to 57% of the mean size). Their spread doesn't show this error, and how it's shared among the steps is unknown.", "A random 162 steps were searched again on PET-MAD alone, about three times as hard and from another seed. In rev-vdW-DF2 its top was over 0.1 eV lower (about 14% of a typical barrier) in 24, and that much higher in 11. Only 10 of the lower ones were converged saddles that lead to the products, and those were at most 0.5 eV lower.", "As a test of the program alone, VASP made r²SCAN+rVV10 single points on the same structures for 1099 steps of smaller fragments without spin. Its barriers differed from our DFT code's by a mean 0.004 eV (0.6% of their mean size), and by at most 0.03."], "outcome": "The top is a saddle that was converged on DFT's forces, with a negative curvature along its mode. DFT relaxations from its two sides gave the structures before and after it. Those could stop at 0.05 eV/Å, so either may be a shelf and no true minimum.", "top_above_the_reactants_eV": {"rev-vdW-DF2": 1.1, "r²SCAN+rVV10": 1.28, "optB88-vdW": 1.17, "RPBE": 1.6, "range": "0.50 eV, 39% of their mean size (0.18 eV without RPBE)"}, "reaction_energy_eV": {"rev-vdW-DF2": 0.33, "r²SCAN+rVV10": 0.52, "optB88-vdW": 0.39, "RPBE": 0.76, "range": "0.43 eV, 86% of their mean size (0.19 eV without RPBE)", "signs": "agree"}, "rates": {"about": "By transition-state theory, at kT/h over the highest in free energy of the top and the two sides, with no tunnelling, diffusion or count of equivalent paths. Where two fragments meet, a constant is per site, and is to be multiplied by both coverages. The adsorbate's atoms vibrate harmonically on a rigid slab, with imaginary modes and those under 50 cm⁻¹ raised to that, which understates the entropy of what is loosely bound.", "°C": [200, 300, 400], "forward": {"rev-vdW-DF2_zero_point_change_to_the_top_eV": -0.07, "rev-vdW-DF2_prefactor_over_the_top_at_300_°C_per_s": "5.7e+12", "log10_rate_constant_per_s": {"rev-vdW-DF2": [1.7, 3.7, 5.1], "r²SCAN+rVV10": [-0.3, 2.0, 3.7], "optB88-vdW": [1.0, 3.1, 4.6], "RPBE": [-3.6, -0.7, 1.3], "range": [5.3, 4.4, 3.8], "range_without_RPBE": [2.0, 1.7, 1.4]}}, "backward": {"rev-vdW-DF2_zero_point_change_to_the_top_eV": -0.05, "rev-vdW-DF2_prefactor_over_the_top_at_300_°C_per_s": "4.3e+12", "log10_rate_constant_per_s": {"rev-vdW-DF2": [4.9, 6.3, 7.2], "r²SCAN+rVV10": [4.9, 6.3, 7.3], "optB88-vdW": [4.8, 6.2, 7.2], "RPBE": [4.2, 5.7, 6.8], "range": [0.7, 0.6, 0.5], "range_without_RPBE": [0.1, 0.1, 0.1]}}}, "in_rev-vdW-DF2": {"apart": {"Ti(cyclo[CCHCHCHCH])Cl3*": "C to 1 Si; Cl to 1 Ti", "TiCl3*": "Ti to 2 Si and 1 Ti", "cyclo[CCHCHCHCH]*": "C to 1 Si and 1 Ti; C to 1 Ti (×4)"}, "along_the_path": {"before": {"eV_against_the_top_on_the_structures_mesh": -1.05, "parting_Ti1–C2_Å": 2.34, "bonded": "C to 1 Si and 1 Ti"}, "top": {"eV_against_the_top_on_the_structures_mesh": 0.0, "parting_Ti1–C2_Å": 3.08, "bonded": "Ti to 2 Si and 1 Ti; C to 1 Si and 1 Ti; Cl to 1 Ti"}, "after": {"eV_against_the_top_on_the_structures_mesh": -0.38, "parting_Ti1–C2_Å": 4.63, "bonded": "Ti to 2 Si and 3 Ti; C to 1 Si and 1 Ti; Cl to 1 Ti"}}, "at_the_top": {"bonds_to_the_slab_Å": {"Ti1–Si(s)": [2.7, 2.72], "Ti1–Ti(s)": [3.25], "C2–Si(s)": [1.87], "C2–Ti(s)": [2.31], "Cl12–Ti(s)": [2.77]}, "own_bonds_Å": {"C2–C3": 1.44, "C3–C5": 1.42, "C5–C7": 1.41, "C2–C9": 1.45, "C7–C9": 1.4, "Ti1–Cl11": 2.21, "Ti1–Cl12": 2.29, "Ti1–Cl13": 2.23}, "bader_charge_e": -1.12, "bader_charges_e": {"Ti1": 1.65, "C2": -0.95, "C3": -0.1, "C5": -0.05, "C7": -0.03, "C9": -0.1, "Cl11": -0.53, "Cl12": -0.59, "Cl13": -0.56}, "work_function_eV": {"clean": 4.68, "with_it": 4.99}, "d_band_centre_of_the_bonded_atoms_when_clean_eV": 1.13, "largest_move_of_a_slab_atom_Å": 0.49, "wavenumbers_cm-1": "25i 44 54 66 71 90 106 110 119 136 176 182 207 249 269 342 386 426 562 569 725 737 814 826 841 876 1012 1032 1046 1133 1155 1274 1293 1399 1416 3110 3115 3125 3137", "structure_Å": "Ti1 0.00 0.00 1.97; C2 2.33 1.82 1.12; C3 3.58 1.99 1.80; H4 4.40 1.27 1.83; C5 3.48 3.13 2.64; H6 4.26 3.48 3.31; C7 2.19 3.67 2.51; H8 1.81 4.56 3.01; C9 1.49 2.91 1.56; H10 0.45 3.06 1.26; Cl11 0.83 0.73 3.89; Cl12 0.74 -2.16 1.83; Cl13 -2.17 -0.27 2.43; Ti(s) 0.41 -1.56 -0.85; Si(s) -0.64 0.81 -0.52; Si(s) 1.92 0.32 0.07; Ti(s) 3.23 2.31 -0.95"}}, "doubts": ["Some of these results are doubtful; see the notes after them."], "notes_on_the_results": {"doubts": ["cyclo[CCHCHCHCH]* moves an atom of the slab by 1.14 Å, so it doesn't simply lie on the face as that was cut."]}, "run_times": ["a search for a fragment's poses with the learned potential PET-MAD (85 atoms): 889 s on 16 vCPUs (AMD EPYC).", "a search for a step's saddles with the learned potential PET-MAD (85 atoms): 2,041 s on 16 vCPUs (AMD EPYC).", "rev-vdW-DF2 search for a saddle and its ends in our DFT code, with the learned potential PET-MAD choosing the steps (85 atoms): 816 s on 16 vCPUs (AMD EPYC).", "rev-vdW-DF2 relaxation of a slab in our DFT code (72 atoms): 25 s on 16 vCPUs (AMD EPYC).", "rev-vdW-DF2 single point on a slab in our DFT code, with a search for lower electronic states, 3 runs (72 to 85 atoms): 14 to 295 s each on 16 vCPUs (AMD EPYC).", "r²SCAN+rVV10 single point on a slab in our DFT code, with a search for lower electronic states, 2 runs (72 to 85 atoms): 85 to 131 s each on 16 vCPUs (AMD EPYC).", "optB88-vdW single point on a slab in our DFT code, with a search for lower electronic states, 2 runs (72 to 85 atoms): 27 to 54 s each on 16 vCPUs (AMD EPYC).", "RPBE single point on a slab in our DFT code, with a search for lower electronic states, 2 runs (72 to 85 atoms): 19 to 46 s each on 16 vCPUs (AMD EPYC).", "searches for saddles and their ends with a learned potential, and not DFT (85 atoms): 30 s on one shared H100.", "rev-vdW-DF2 force constants of an adsorbate by finite differences in our DFT code, 3 runs (85 atoms): 311 to 510 s each on 16 vCPUs (AMD EPYC)."]}